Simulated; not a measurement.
{"formula": "Ti3NbGa2C2", "space_group": "P3m1", "property": "plasma frequency and Fermi velocity", "method": {"name": "r²SCAN", "program": "The DFT code and BoltzTraP2 26.3.1", "known_error": "In our tests on 28 metals, its plasma frequencies missed the measured ones by 13% in the median and were mostly too high, most of all in the magnets Fe and FeSn, at 1.7 and 2.6 times the measured."}, "notes": ["BoltzTraP2 interpolated the bands from 181 irreducible k-points. The sums over the Fermi surface are at 300 K, without spin–orbit coupling. The plasma frequency is Drude's, unscreened. All electrons are taken to have one mean free path λ, which isn't calculated. Correlations that make electrons heavier are left out."], "structure": {"cell": {"a": 3.074, "c": 13.475}, "sites": [["Ti", "1a", 0, 0, 0], ["Ti", "1a", 0, 0, 0.3252], ["Ti", "1b", "1/3", "2/3", 0.4952], ["Nb", "1b", "1/3", "2/3", 0.8217], ["Ga", "1a", 0, 0, 0.6564], ["Ga", "1b", "1/3", "2/3", 0.1632], ["C", "1c", "2/3", "1/3", 0.4101], ["C", "1c", "2/3", "1/3", 0.917]], "relaxed_in": "r²SCAN", "starting_structure": "a calculated one from the Open Quantum Materials Database"}, "values": {"plasma_frequency_eV": 3.01, "rms_fermi_velocity_1e5_m_per_s": 3.64, "resistivity_times_mean_free_path_1e-16_ohm_m2": 22.6, "lowest_plasma_frequency_eV": 2.31, "highest_plasma_frequency_eV": 3.31, "resistivity_times_mean_free_path_along_best_axis_1e-16_ohm_m2": 18.9, "resistivity_times_mean_free_path_along_worst_axis_1e-16_ohm_m2": 36.8}, "ground_state": {"method": "r²SCAN", "program": "dft", "energy_above_hull_meV_per_atom": 1, "magnetic_order": "none"}, "notes_on_the_results": {"notes": ["The plasma frequency is 3.31 eV in the ab plane and 2.31 along c, with a root mean square of 3.01. On their own k-mesh, these sums have 0.36 states per eV and atom at the Fermi level.", "The resistivity times λ is 18.9 × 10⁻¹⁶ Ω m² in the ab plane and 36.8 along c, with a harmonic mean of 22.6."]}, "run_times": {"this_property": ["r²SCAN single point with band energies, 2 runs (8 atoms, 441 k-points): 17 s (bands at 100 k-points) and 21 s (bands at 181 k-points) on 4 vCPUs (AMD EPYC).", "r²SCAN single point with band energies (8 atoms, 441 k-points, bands at 320 k-points): 12 s on 16 vCPUs (AMD EPYC).", "BoltzTraP2, band interpolation and Boltzmann transport, 2 runs (8 atoms, 5 bands): 3 s (100 irreducible k-points) and 3 s (181 irreducible k-points) on 4 vCPUs (AMD EPYC).", "Together these used 6.1 vCPU-minutes."]}}